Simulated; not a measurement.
{"formula": "CaLa2Rh", "space_group": "P6_3/mmc", "property": "orbital make-up of the electronic states", "method": {"name": "r²SCAN, with Löwdin's projections of the states", "program": "our DFT code", "known_error": "In our tests on 61 crystals, our DFT code and VASP agreed within 0.05 eV on a centre and 1 point on a share nine times in ten, but another choice of orbitals often changes a share by 10 to 60% of itself, and typically moves a centre by 0.1 eV, or by 0.3 for an early metal's d and 0.7 for a metal's p."}, "notes": ["Our DFT code projects the states on free atoms' orbitals, made orthogonal by Löwdin's method, and our own script averages over energy, so counts and shares are approximate.", "The remaining notes are on the crystal's structure and ground state.", "r²SCAN can give a metal moments that are too large, or that the real one lacks, and can choose the wrong order."], "caution": "The crystal's structure or ground state is in some doubt; see the notes after the results.", "values": {"filled_shells": null, "shares_at_the_fermi_level_percent": null}, "structure": {"cell": {"a": 4.113, "c": 19.982}, "sites": [["Ca", "2c", "1/3", "2/3", 0.25], ["La", "4f", "1/3", "2/3", 0.5796], ["Rh", "2a", 0, 0, 0]], "relaxed_in": "r²SCAN", "starting_structure": "a calculated one from the Alexandria database"}, "ground_state": {"method": "r²SCAN", "program": "our DFT code", "energy_above_hull_meV_per_atom": 37, "magnetic_order": "ferromagnetic", "kind_of_order_is_decided_in_this_method": false}, "notes_on_the_results": {"notes": ["A run for this analysis departs from the ground state's: a moment differs by 0.30 μB. So one of the two isn't converged, or they are in different states. For that reason its figures, which follow, don't count as the crystal's values. Filled states per atom, of the shells that this analysis covers, with their centre, and in brackets their mean energies around the 10% and the 90% mark: La 5d, 2.1 electrons at −1.78 eV (−3.37 to −0.23); La 4f, 0.2 electrons at −2.22 eV (−3.26 to −0.25); Rh 4d, 8.3 electrons at −2.85 eV (−3.47 to −2.38). Energies are from the Fermi level, and states are counted down to −12 eV, or −17 for La 5d. A shell may have gaps between its marks, and a little weight in a distant band can pull either one far out. The d shell of La is wide enough to take in part of its neighbours' states, so its count can be too high. The f shell of La is empty in the free atom, so what is counted in it is mixed in from other states, and depends much on the projection.", "A run for this analysis departs from the ground state's: a moment differs by 0.30 μB. So one of the two isn't converged, or they are in different states. For that reason its figures, which follow, don't count as the crystal's values. States at the Fermi level, per eV and per atom of each element: Ca 3d 0.663, La 5d 0.870, La 4f 0.072 and Rh 4d 0.103. So the states there are 19% Ca 3d, 50% La 5d, 4% La 4f, 3% Rh 4d and 23% in other orbitals. The d shells of Ca and La are wide enough to take in part of their neighbours' states, so their shares can be too high. The f shell of La is empty in the free atom, so its share depends much on the projection. All the states, of both spins, per eV and atom: 0.863 at the Fermi level. Below it they average 0.857 over 0.3 eV and 0.611 over 1.5 eV, and above it 1.241 and 1.594. Within 1.5 eV of the Fermi level, and averaged over about 0.1 eV, that density is highest (2.43) at +1.45 eV. It is lowest (0.45) at −1.25 eV.", "The remaining notes are on the crystal's structure and ground state.", "The magnetic order is undecided, since a rougher run with opposed spins, which are slight within the atomic spheres, ended near or below parallel spins and wasn't followed up."]}, "run_times": {"this_property": ["Our DFT code, r²SCAN single point with density of states, 8 runs (8 atoms, 1,296-point k-mesh for the density of states, spin-polarised): from 34 s to 1.9 min (both of those: 675 k-points) on 16 vCPUs, summing to 9.7 min.", "Of these, the runs added for the analysis of the shells (methods run: r²SCAN) used 80 vCPU-minutes.", "Of these, the runs added for the analysis of the Fermi level (methods run: r²SCAN) used 74 vCPU-minutes.", "A calculation may also rest on runs that weren't added for it."]}}